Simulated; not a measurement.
{"formula": "SrAg2TiF8", "space_group": "P2/m", "property": "electric field gradients and quadrupole couplings", "method": {"name": "r²SCAN", "program": "dft", "known_error": "In our tests on 74 crystals, 83 quadrupole couplings of various elements lay typically 10% from the measured ones, and within 25% four times in five, though small ones can be far off."}, "notes": ["The gradients are for atoms at rest. Vzz is the tensor's principal value of largest size. A coupling is the size of eQVzz/h, for the isotope's tabulated quadrupole moment Q (Stone, IAEA, INDC(NDS)-0833, 2021). A site's number counts its element's sites in the structure's order.", "The remaining notes are on the crystal's structure and ground state.", "r²SCAN puts Cu's and Ag's filled d levels too high, so such a compound's gap is typically 1 to 2 eV too narrow, and can close."], "structure": {"cell": {"a": 4.372, "b": 7.307, "c": 5.617, "beta": 95.18}, "sites": [["Ag", "2i", 0, 0.2542, 0], ["Sr", "1g", 0.5, 0, 0.5], ["Ti", "1h", 0.5, 0.5, 0.5], ["F", "2m", 0.0106, 0, 0.2595], ["F", "2n", 0.141, 0.5, 0.2956], ["F", "4o", 0.3763, 0.3069, 0.6942]], "relaxed_in": "r²SCAN", "starting_structure": "a calculated one from the Alexandria database"}, "values": {"sites": {"Ag": {"Vzz_1e21_V_per_m2": 10.5, "asymmetry": 0.0}, "Sr": {"Vzz_1e21_V_per_m2": -8.12, "asymmetry": 0.67, "isotope": "87Sr", "quadrupole_coupling_size_MHz": 59.9, "highest_NQR_line_MHz": 9.61}, "Ti": {"Vzz_1e21_V_per_m2": 4.63, "asymmetry": 0.5, "Vzz_axis": "at 72° to its shortest bond (to F)", "isotope": "49Ti", "quadrupole_coupling_size_MHz": 27.7, "highest_NQR_line_MHz": 5.77}, "F1": {"Vzz_1e21_V_per_m2": 2.04, "asymmetry": 0.39}, "F2": {"Vzz_1e21_V_per_m2": 5.06, "asymmetry": 0.44}, "F3": {"Vzz_1e21_V_per_m2": 5.14, "asymmetry": 0.57}}}, "ground_state": {"method": "r²SCAN", "program": "dft", "energy_above_hull_meV_per_atom": 64, "magnetic_order": "none"}, "run_times": {"this_property": ["r²SCAN single point with electric field gradients (12 atoms, 224 k-points): 16 s on 4 vCPUs (AMD EPYC)."]}}